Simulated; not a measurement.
{"formula": "Cm2O2(CN2)", "space_group": "P-3m1", "property": "relaxed structure and formation energy", "method": {"name": "r²SCAN", "program": "dft", "known_error": "On compounds of Pa to Cm in our tests, with or without rVV10, it missed over 50 measured formation enthalpies by 0.07 to 0.08 eV per atom and 147 volumes by 2.2% on average."}, "notes": ["DFT took every step of the relaxation. No distortion of lower symmetry was looked for, except any that an order of spins or orbitals brings, so the crystal may be unstable against one.", "The values with spin–orbit coupling rest on a further run, with no atom moved and the spins started along c. All the others leave it out. With Pa to Cm we haven't tested the coupling's effect on the formation energy against measurement, and it can differ much between functionals and between programs.", "The hull is built from a list of measured and predicted phases of these elements, in the same method. Most of those were relaxed by a learned potential and then loosely by DFT, which in a few left the potential's cell as it was.", "In our tests the cohesive energies of Th to Cm missed by up to 1 eV per atom.", "The density takes Cm's mass number as 247.", "Nearly all the compounds of Cm from which the hull is built are copies of like elements' compounds, so a missing competing phase is likelier than usual.", "Curium has no stable isotope, so this crystal is radioactive.", "Its gap is called direct or indirect in the zone of the magnetic cell, which is twice as large as the crystal's primitive cell and folds its bands.", "The gap in r²SCAN is typically 20 to 30% too narrow, by our tests.", "With spin–orbit coupling a gap in r²SCAN is usually too narrow, so it needn't be nearer the real one than the gap without.", "r²SCAN can choose the wrong magnetic order, or give one to a crystal that really has none."], "caution": "Some of these results are doubtful; see the notes after them.", "structure": {"cell": {"a": 3.859, "c": 8.29}, "sites": [["Cm", "2d", "1/3", "2/3", 0.3192], ["C", "1a", 0, 0, 0], ["O", "2d", "1/3", "2/3", 0.6021], ["N", "2c", 0, 0, 0.1482]], "relaxed_in": "r²SCAN", "before_relaxation": {"source": "a calculated one, made by putting other elements into a structure from the Materials Project or the Crystallography Open Database, with its cell estimated from like compounds, by learned potentials and a fit to DFT's volumes", "space_group": "P-3m1", "cell": {"a": 3.858, "c": 8.364}, "sites": [["Cm", "2d", "1/3", "2/3", 0.3209], ["C", "1a", 0, 0, 0], ["O", "2d", "1/3", "2/3", 0.6032], ["N", "2c", 0, 0, 0.1489]]}}, "values": {"formation_energy_eV_per_atom": -2.179, "energy_above_hull_meV_per_atom": 0, "cohesive_energy_eV_per_atom": 6.53, "band_gap_eV": 3.42, "gap_is_direct": true, "least_direct_gap_eV": 3.42, "density_g_per_cm3": 8.79, "volume_Å3_per_atom": 15.27, "magnetic_order": "antiferromagnetic", "kind_of_order_is_decided_in_this_method": true, "net_moment_μB_per_formula_unit": 0.0, "formation_energy_with_spin_orbit_eV_per_atom": -2.16, "band_gap_with_spin_orbit_eV": 3.04, "dimensions_of_bonding": 3, "is_polar": false, "nearest_neighbours_Å": {"C–N": 1.23, "Cm–O": 2.32}, "neighbours": {"Cm": "4 O (3 at 2.32 and 1 at 2.35 Å) and 3 N at 2.64 Å", "C": "2 N at 1.23 Å (180° apart)", "O": "4 Cm (3 at 2.32 and 1 at 2.35 Å)", "N": "1 C at 1.23 Å and 3 Cm at 2.64 Å"}, "shortest_distances_of_other_pairs_Å": {"Cm–Cm": 3.74}, "lowest_mixture_of_other_formulas": [{"formula": "Cm2O(CN2)2", "space_group": "C2/c", "share_of_atoms": 0.643, "formation_energy_eV_per_atom": -1.327, "structure_is_by_analogy": true}, {"formula": "Cm2O3", "space_group": "Ia-3", "share_of_atoms": 0.357, "formation_energy_eV_per_atom": -3.499, "structure_is_by_analogy": true}], "energy_above_that_mixture_meV_per_atom": -76}, "notes_on_the_results": {"notes": ["Through its 4 O and 3 N, Cm shares edges with 9 Cm. That count leaves out C.", "The formation energy is relative to antiferromagnetic distorted double hcp Cm, graphite, O₂ molecules and N₂ molecules.", "Another structure of this formula, one built by analogy with a form of Y₂CO₂N₂, in space group P6_3/mmc, lies 1 meV per atom above the crystal, which counts as a tie, and has nearly the same volume.", "The relaxed crystal is itself among the listed phases, one built by analogy with a form of Sm₂CO₂N₂."]}, "run_times": {"relaxation_and_ground_state": ["r²SCAN single point, 12 runs (spin-polarised): from 9 s (7 atoms, 75 k-points, light settings) to 45 s (7 atoms, 450 k-points) on 4 vCPUs (Intel Xeon), summing to 4.4 min.", "r²SCAN single point (14 atoms, 288 k-points, spin-polarised): 45 s on 16 vCPUs (Intel Xeon).", "r²SCAN relaxation (7 atoms, 108 k-points, spin-polarised, 6 steps): 48 s on 4 vCPUs (Intel Xeon).", "r²SCAN single point with band energies, 2 runs (14 atoms, 288 k-points, spin-polarised): 27 s (bands at 6 k-points) and 34 s (bands at 88 k-points) on 16 vCPUs (Intel Xeon).", "r²SCAN single point with band energies (14 atoms, 36 k-points, bands at 11 k-points, spin-polarised): 38 s on 4 vCPUs (Intel Xeon).", "r²SCAN+SOC single point with band energies, 2 runs (14 atoms, 36 k-points): 1.7 min (bands at 11 k-points) and 7.5 min (with a search for the band edges over many further k-points) on 16 vCPUs (Intel Xeon).", "Together these used 3.3 vCPU-hours."]}}